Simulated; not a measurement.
{"formula": "TiTaMo6", "space_group": "P4/mmm", "property": "optical response and colour of a metal", "method": {"name": "r²SCAN", "program": "dft", "known_error": "In our tests on 21 metals, its reflectance near 633 nm missed the measured one by 4 percentage points in the median, but by 19 to 28 in copper, TiN and AuAl₂, and in an earlier test by 38 in VN."}, "notes": ["The spectrum is that of independent particles, without local fields or spin–orbit coupling. The free electrons' damping isn't calculated, but taken as 0.1 eV. The transitions between bands are smeared by 0.1 eV, and their lifetimes, which would smooth peaks and dips, are left out.", "A reflectance is a flat surface's at normal incidence, and the colour is that of its mirror reflection in daylight. They and ε are means over polarisations. The film is free-standing and has that mean ε, and the sunlight is AM1.5G. The sphere is far smaller than the wavelength, and a value for a range is a mean over photon energy.", "The lowest plasmon is taken as the first energy at which ε₁ rises through zero with an ε₂ under 2, or under 5 if that zero is sharp. The strongest peak of energy loss can lie far higher. Over 8 eV ε₁ often grazes zero, so the plasmon can be many eV wide, and another zero could have counted. Its energy hasn't been tested against measurement."], "structure": {"cell": {"a": 4.478, "c": 6.321}, "sites": [["Ti", "1a", 0, 0, 0], ["Ta", "1d", 0.5, 0.5, 0.5], ["Mo", "1b", 0, 0, 0.5], ["Mo", "1c", 0.5, 0.5, 0], ["Mo", "4i", 0, 0.5, 0.2487]], "relaxed_in": "r²SCAN", "starting_structure": "a calculated one from the Open Quantum Materials Database"}, "values": {"unscreened_plasma_energy_of_free_electrons_eV": 7.18, "polarisation_of_plasmon_and_onset": "none, as they are those of the mean ε", "lowest_plasmon_eV": 11.08, "interband_onset_eV": null, "reflectance_percent": {"450 nm": 59, "550 nm": 58, "633 nm": 60, "650 nm": 61}, "permittivity_at_633_nm": {"ε1": -2.5, "ε2": 27}, "interband_ε2": {"0.5 eV": 61, "0.75 eV": 44, "1 eV": 37, "1.25 eV": 37, "1.5 eV": 34, "2 eV": 26, "3 eV": 21, "5 eV": 20}, "plasmonic_quality_−ε1/ε2_at_633_nm": 0.09, "colour_CIELAB": {"L*": 81, "a*": 1, "b*": 0, "C*": 1}, "sunlight_absorbed_by_an_opaque_piece_percent": 33, "daylight_through_a_10_nm_film_percent": 16, "width_of_hyperbolic_range_eV": 0.0, "absorption_of_a_small_sphere_in_water_um2_per_um3": {"400 to 700 nm": 10, "700 to 1350 nm": 3.7}, "mean_interband_ε2_from_800_to_2500_nm": 40}, "ground_state": {"method": "r²SCAN", "program": "dft", "energy_above_hull_meV_per_atom": 37, "magnetic_order": "none"}, "notes_on_the_results": {"notes": ["The free electrons' plasma energy is 7.18 eV (7.1 across c and 7.3 along c). The mean ε₁ first rises through zero at 2.28 eV, but with an ε₂ of 26 that is too damped to count as a plasmon. The lowest zero that is sharp, or has little loss, is the plasmon at 11.08 eV.", "The mean ε₂ of the transitions between bands is already over 1 at 0.3 eV, the lowest energy that is looked at, so no onset is given. A clear window, in which it stays under 1 just above the plasmon, is looked for only where the plasmon lies under 5 eV.", "The absorption of a small sphere of it in water has no strong, clear peak between 0.5 and 5 eV, but rises to 24 μm² per μm³ by 5 eV. The sphere's plasmon needs ε₁ near −3.5 and a small ε₂."]}, "run_times": {"this_property": ["r²SCAN single point with independent-particle optics (8 atoms, 490 k-points, 245-point k-mesh for the optics, 135 bands, k·p interpolation between the k-points): 88 s on 4 vCPUs (AMD EPYC)."]}}